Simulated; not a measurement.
{"material": "amorphous La₀.₅Sm₀.₅O₁.₀₉N₀.₂₇ on Si", "family": "amorphous insulators on silicon, germanium and other cubic channels", "design": {"channel": "Si", "host": "La", "guest": "Sm", "share": 0.5, "nitrogen": 0.2}, "what": "one periodic stack of amorphous La₀.₅Sm₀.₅O₁.₀₉N₀.₂₇ and Si(001), with two interfaces", "formula": "La22Sm22N14O61Si88", "method": "A stack is periodic, with two abrupt interfaces on Si(001), and has no native oxide, interlayer, hydrogen or fixed charge. The insulator has just enough extra anions to take the electrons of the faces' cut bonds. The insulator was melted and quenched between the faces by the learned potential PET-MAD, with every mass set to 25 u, under restraints that keep the channel whole, its back bonds free of anions, the anions apart and the film unpolarised. Then r²SCAN relaxed it for up to about eight steps at one k-point, with the channel's inner planes held, and lined up the two sides by the potentials at their atoms. The insulator's edges are medians over 6 cells of the glass alone, which PET-MAD quenched and r²SCAN relaxed. They are from PBE0 with 1/ε∞ of exact exchange, in one snapshot of PET-MAD's zero-point and 300 K vibrations. The channel's edges are HSE06's at r²SCAN's lattice, with the valence edge raised as spin–orbit coupling raises r²SCAN's. The code is our DFT code, but for the channel's lattice and spin–orbit shift and the glass's ε∞, which are VASP's.", "check_against_measurements": {"summary": "This method failed its check, against internal photoemission from one group on 12 channels and photoemission from seven groups on silicon. Between channels, a change in the insulator's conduction edge over the channel's valence edge was 0.68 eV off (root mean square), where 0.5 was allowed and predicting no change gives 0.70. A change of insulator was 0.69 eV off for electrons, against 0.64, and 0.87 for holes, against 0.92. Without silica, both were about twice as far off as predicting no change. Against internal photoemission, the conduction edges of insulators other than silica lay 0.5 eV too low on silicon, on average, and 0.5 eV too high on germanium. Barriers for holes were 0.7 eV too high on average, and Al₂O₃'s and HfO₂'s on silicon 0.9 to 2.3 eV too high. Nine of the alloy channels weren't compared, SiGe among them. The channel's gap, which the barrier for electrons subtracts, is unchecked, as are the density, the permittivity and the bonds.", "properties": {}}, "known_limit": "Where our DFT code holds a lanthanide's 4f shell in the core, it uses pslibrary's PAW files with an added f projector. That projector was set by agreement with VASP, so a repeat in VASP isn't wholly independent.", "caveats": ["The potential feels no long-range field, and it sets where the ions near the interface end up, and so the interface's dipole. Melting eight pairs again in r²SCAN moved their mean barriers by up to 0.7 eV, and the standard errors leave that out.", "A stack has a gap if r²SCAN gives it over 0.3 eV at its one k-point. The others are averaged in, and the mean is unsound if they are the majority.", "The learned potential treated Sm as Y. DFT has Sm with its 4f shell in the core, so the edges leave out any 4f levels.", "By our own rule, a cell is partly crystallised if its cations' strongest Bragg peak is over half a perfect crystal's. Glassy ones have 0.15 to 0.4 of it, and some lie between.", "The hybrid's gaps of these glasses can miss those of real films by about 2 eV either way. Silica's is 9.9 eV against a measured 8.9 (Afanas'ev and Stesmans, 2000)."], "against_photoemission": "This very pair wasn't compared. In the check's AlLaO₃ on Si, the insulator's conduction edge over the channel's valence edge is within 0.1 eV of one group's measured value, and the barrier for holes is 0.36 eV above what follows from that group's gap of the insulator. In the check's LaLuO₃ on Si, the insulator's conduction edge over the channel's valence edge is 0.12 eV below one group's measured value, and the barrier for holes is 0.21 eV above what follows from that group's gap of the insulator. In the check's LaScO₃ on Si, the insulator's conduction edge over the channel's valence edge is 0.18 eV below one group's measured value, and the barrier for holes is within 0.1 eV of what follows from that group's gap of the insulator. Nitrogen moves the valence edge, and this design may miss by another amount.", "this_stack": {"electron_barrier_ev": 0.932, "hole_barrier_ev": 1.353, "r2scan_gap_at_one_k_point_ev": 1.15}, "mean_of_all_stacks": {"electron_barrier_ev": 1.211, "hole_barrier_ev": 1.074, "percent_with_a_gap": 90.0}, "partly_crystallised": false, "strongest_bragg_peak_of_the_cations": 0.235, "mean_atom_of_the_channel_faces": {"bonds_to_insulator_anions": 2.0, "bonds_to_insulator_cations": 0.0, "bonds_along_the_face": 0.0, "share_with_under_four_bonds": 0.0}, "largest_force_left_ev_angstrom": 0.291, "quench_ps": 13.8, "structure_from_learned_potential": {"lattice_angstrom": [[10.88, 0.0, 0.0], [0.0, 10.88, 0.0], [0.0, 0.0, 32.285]], "sites_fractional": [["Si", 0.0192, 0.0314, 0.4228], ["Si", 0.2316, 0.2301, 0.4179], ["Si", 0.9692, 0.4901, 0.4216], ["Si", 0.2712, 0.775, 0.4253], ["Si", 0.4733, 0.9917, 0.4181], ["Si", 0.7751, 0.2852, 0.4256], ["Si", 0.5278, 0.5241, 0.429], ["Si", 0.7389, 0.7353, 0.4149], ["Si", 0.117, 0.3784, 0.3815], ["Si", 0.3678, 0.125, 0.374], ["Si", 0.1215, 0.8761, 0.3812], ["Si", 0.3756, 0.6235, 0.3857], ["Si", 0.6215, 0.3753, 0.3817], ["Si", 0.876, 0.1377, 0.3816], ["Si", 0.6228, 0.8819, 0.379], ["Si", 0.8761, 0.625, 0.3741], ["Si", 0.001, 0.2528, 0.3369], ["Si", 0.2447, 0.9957, 0.3356], ["Si", 0.0027, 0.7531, 0.3362], ["Si", 0.2504, 0.5009, 0.3404], ["Si", 0.5009, 0.252, 0.337], ["Si", 0.7533, 0.0055, 0.3386], ["Si", 0.4981, 0.7476, 0.3388], ["Si", 0.7454, 0.4963, 0.3364], ["Si", 0.125, 0.125, 0.2949], ["Si", 0.375, 0.375, 0.2949], ["Si", 0.125, 0.625, 0.2949], ["Si", 0.375, 0.875, 0.2949], ["Si", 0.625, 0.125, 0.2949], ["Si", 0.875, 0.375, 0.2949], ["Si", 0.625, 0.625, 0.2949], ["Si", 0.875, 0.875, 0.2949], ["Si", 0.0, 0.0, 0.2527], ["Si", 0.25, 0.25, 0.2527], ["Si", 0.0, 0.5, 0.2527], ["Si", 0.25, 0.75, 0.2527], ["Si", 0.5, 0.0, 0.2527], ["Si", 0.75, 0.25, 0.2527], ["Si", 0.5, 0.5, 0.2527], ["Si", 0.75, 0.75, 0.2527], ["Si", 0.125, 0.375, 0.2106], ["Si", 0.375, 0.125, 0.2106], ["Si", 0.125, 0.875, 0.2106], ["Si", 0.375, 0.625, 0.2106], ["Si", 0.625, 0.375, 0.2106], ["Si", 0.875, 0.125, 0.2106], ["Si", 0.625, 0.875, 0.2106], ["Si", 0.875, 0.625, 0.2106], ["Si", 0.0, 0.25, 0.1685], ["Si", 0.25, 0.0, 0.1685], ["Si", 0.0, 0.75, 0.1685], ["Si", 0.25, 0.5, 0.1685], ["Si", 0.5, 0.25, 0.1685], ["Si", 0.75, 0.0, 0.1685], ["Si", 0.5, 0.75, 0.1685], ["Si", 0.75, 0.5, 0.1685], ["Si", 0.125, 0.125, 0.1264], ["Si", 0.375, 0.375, 0.1264], ["Si", 0.125, 0.625, 0.1264], ["Si", 0.375, 0.875, 0.1264], ["Si", 0.625, 0.125, 0.1264], ["Si", 0.875, 0.375, 0.1264], ["Si", 0.625, 0.625, 0.1264], ["Si", 0.875, 0.875, 0.1264], ["Si", 0.0008, 0.998, 0.0833], ["Si", 0.2501, 0.2487, 0.0852], ["Si", 0.9981, 0.501, 0.0837], ["Si", 0.2476, 0.7526, 0.0824], ["Si", 0.4996, 0.9997, 0.0829], ["Si", 0.7507, 0.2479, 0.0821], ["Si", 0.5023, 0.4981, 0.0818], ["Si", 0.75, 0.7506, 0.084], ["Si", 0.1253, 0.373, 0.0434], ["Si", 0.3679, 0.122, 0.0415], ["Si", 0.1211, 0.8755, 0.0377], ["Si", 0.3755, 0.6301, 0.0405], ["Si", 0.6263, 0.3685, 0.0378], ["Si", 0.8738, 0.116, 0.0398], ["Si", 0.6302, 0.8792, 0.0409], ["Si", 0.8718, 0.6235, 0.0411], ["Si", 0.0214, 0.2269, 0.0024], ["Si", 0.2278, 0.0237, 0.9952], ["Si", 0.9689, 0.7685, 0.9974], ["Si", 0.2705, 0.4758, 0.0022], ["Si", 0.4684, 0.2614, 0.9982], ["Si", 0.7714, 0.9732, 0.9931], ["Si", 0.528, 0.7363, 0.9992], ["Si", 0.7316, 0.5214, 0.9958], ["O", 0.1933, 0.8015, 0.7968], ["Sm", 0.198, 0.2179, 0.6056], ["Sm", 0.3826, 0.7156, 0.6458], ["Sm", 0.4533, 0.0165, 0.6705], ["Sm", 0.0082, 0.7679, 0.4674], ["O", 0.8853, 0.8771, 0.6032], ["O", 0.7331, 0.644, 0.7377], ["O", 0.9256, 0.6089, 0.8717], ["Sm", 0.8842, 0.6918, 0.5763], ["O", 0.9898, 0.6326, 0.7631], ["O", 0.3046, 0.2764, 0.4586], ["La", 0.7638, 0.9351, 0.6582], ["O", 0.5614, 0.3847, 0.8964], ["O", 0.3942, 0.2622, 0.8121], ["Sm", 0.5646, 0.8029, 0.5715], ["La", 0.415, 0.4547, 0.551], ["La", 0.5422, 0.581, 0.7462], ["O", 0.9003, 0.5694, 0.6299], ["O", 0.1609, 0.7139, 0.6147], ["Sm", 0.1027, 0.88, 0.6551], ["O", 0.8683, 0.4912, 0.5425], ["O", 0.4814, 0.7982, 0.9545], ["O", 0.1193, 0.1349, 0.8392], ["N", 0.866, 0.8633, 0.9745], ["N", 0.2982, 0.8684, 0.676], ["La", 0.0494, 0.3924, 0.5202], ["O", 0.4039, 0.6829, 0.5733], ["O", 0.0297, 0.7049, 0.9545], ["O", 0.863, 0.0693, 0.7134], ["O", 0.0131, 0.7758, 0.5324], ["N", 0.4459, 0.2382, 0.5359], ["Sm", 0.7141, 0.2187, 0.7172], ["N", 0.5153, 0.0612, 0.4612], ["La", 0.4694, 0.3703, 0.6579], ["N", 0.4364, 0.03, 0.742], ["N", 0.3845, 0.5559, 0.692], ["O", 0.3018, 0.3999, 0.6124], ["O", 0.6101, 0.5431, 0.8178], ["Sm", 0.1556, 0.9354, 0.8493], ["O", 0.0758, 0.4851, 0.6867], ["La", 0.6221, 0.6055, 0.9105], ["O", 0.7206, 0.7808, 0.8792], ["Sm", 0.5096, 0.2674, 0.4705], ["La", 0.9958, 0.4939, 0.9299], ["La", 0.6117, 0.1597, 0.5784], ["N", 0.068, 0.0807, 0.6343], ["O", 0.737, 0.8977, 0.7902], ["N", 0.5626, 0.8464, 0.6385], ["O", 0.5413, 0.3397, 0.7313], ["Sm", 0.0506, 0.1751, 0.9058], ["O", 0.709, 0.0414, 0.953], ["O", 0.2205, 0.9375, 0.5532], ["Sm", 0.8946, 0.5812, 0.7016], ["Sm", 0.3511, 0.7034, 0.837], ["O", 0.1758, 0.7452, 0.8789], ["O", 0.3361, 0.1984, 0.6704], ["O", 0.8, 0.7628, 0.4606], ["La", 0.5361, 0.9618, 0.803], ["O", 0.9618, 0.8435, 0.8295], ["O", 0.448, 0.7591, 0.7791], ["O", 0.2155, 0.7524, 0.4716], ["O", 0.2264, 0.5289, 0.814], ["La", 0.3199, 0.0714, 0.5109], ["Sm", 0.2064, 0.3112, 0.8234], ["La", 0.0467, 0.1709, 0.7007], ["Sm", 0.3584, 0.4133, 0.9156], ["O", 0.9643, 0.2846, 0.9595], ["O", 0.3981, 0.6057, 0.8966], ["O", 0.1759, 0.3437, 0.8917], ["O", 0.9617, 0.975, 0.4656], ["O", 0.2856, 0.9706, 0.9521], ["N", 0.5318, 0.4792, 0.4798], ["Sm", 0.1316, 0.5142, 0.6226], ["Sm", 0.2165, 0.7367, 0.548], ["O", 0.0275, 0.566, 0.4607], ["O", 0.1913, 0.3079, 0.7529], ["O", 0.617, 0.0873, 0.8622], ["O", 0.1432, 0.186, 0.541], ["O", 0.7261, 0.1944, 0.7885], ["Sm", 0.9111, 0.8103, 0.9051], ["La", 0.2035, 0.524, 0.7373], ["O", 0.0115, 0.982, 0.8967], ["O", 0.1864, 0.5254, 0.5462], ["N", 0.8586, 0.404, 0.445], ["N", 0.3726, 0.3743, 0.9826], ["La", 0.9993, 0.015, 0.56], ["N", 0.6327, 0.1332, 0.6555], ["Sm", 0.067, 0.6562, 0.8258], ["O", 0.7993, 0.1052, 0.5457], ["La", 0.2656, 0.74, 0.9431], ["O", 0.6419, 0.6267, 0.4291], ["O", 0.1345, 0.1227, 0.4365], ["O", 0.5067, 0.1921, 0.9545], ["La", 0.5936, 0.3218, 0.8275], ["O", 0.5624, 0.9764, 0.5411], ["La", 0.7211, 0.2673, 0.9371], ["Sm", 0.3782, 0.2232, 0.7436], ["O", 0.2131, 0.5285, 0.9575], ["O", 0.9354, 0.7927, 0.689], ["O", 0.7137, 0.2166, 0.4656], ["La", 0.7124, 0.0047, 0.4878], ["O", 0.5985, 0.3901, 0.5975], ["N", 0.7859, 0.4773, 0.9481], ["O", 0.0381, 0.351, 0.5973], ["O", 0.1239, 0.1298, 0.9795], ["La", 0.5075, 0.997, 0.9205], ["La", 0.9426, 0.8777, 0.7533], ["La", 0.7675, 0.6926, 0.814], ["O", 0.8215, 0.3681, 0.6879], ["La", 0.8187, 0.0681, 0.8379], ["O", 0.7096, 0.6941, 0.5431], ["La", 0.8249, 0.382, 0.6149], ["Sm", 0.7351, 0.5529, 0.4949], ["N", 0.6189, 0.6219, 0.9834], ["Sm", 0.2913, 0.8836, 0.7431], ["O", 0.3822, 0.9021, 0.8575], ["O", 0.8657, 0.2285, 0.8827], ["O", 0.3705, 0.8855, 0.4313], ["O", 0.1091, 0.9821, 0.7257]]}, "structure_after_r2scan": {"lattice_angstrom": [[10.88, 0.0, 0.0], [0.0, 10.88, 0.0], [0.0, 0.0, 32.285]], "sites_fractional": [["Si", 0.0217, 0.0378, 0.423], ["Si", 0.2266, 0.2438, 0.4179], ["Si", 0.9763, 0.4922, 0.4214], ["Si", 0.2772, 0.7813, 0.4237], ["Si", 0.4792, 0.9919, 0.4167], ["Si", 0.7762, 0.2855, 0.4236], ["Si", 0.537, 0.5316, 0.4305], ["Si", 0.7352, 0.7453, 0.4162], ["Si", 0.1181, 0.3855, 0.3789], ["Si", 0.3711, 0.1343, 0.3762], ["Si", 0.1251, 0.8816, 0.3809], ["Si", 0.3827, 0.6281, 0.3859], ["Si", 0.6256, 0.3836, 0.381], ["Si", 0.8736, 0.1346, 0.3812], ["Si", 0.6189, 0.8794, 0.3764], ["Si", 0.8767, 0.6327, 0.3767], ["Si", 0.0004, 0.2531, 0.3368], ["Si", 0.2497, 0.0022, 0.3363], ["Si", 0.0043, 0.7555, 0.3366], ["Si", 0.2553, 0.505, 0.3395], ["Si", 0.5043, 0.2562, 0.3369], ["Si", 0.7527, 0.0037, 0.3377], ["Si", 0.4977, 0.7472, 0.337], ["Si", 0.7508, 0.502, 0.3366], ["Si", 0.125, 0.125, 0.2949], ["Si", 0.375, 0.375, 0.2949], ["Si", 0.125, 0.625, 0.2949], ["Si", 0.375, 0.875, 0.2949], ["Si", 0.625, 0.125, 0.2949], ["Si", 0.875, 0.375, 0.2949], ["Si", 0.625, 0.625, 0.2949], ["Si", 0.875, 0.875, 0.2949], ["Si", 0.0, 0.0, 0.2527], ["Si", 0.25, 0.25, 0.2527], ["Si", 0.0, 0.5, 0.2527], ["Si", 0.25, 0.75, 0.2527], ["Si", 0.5, 0.0, 0.2527], ["Si", 0.75, 0.25, 0.2527], ["Si", 0.5, 0.5, 0.2527], ["Si", 0.75, 0.75, 0.2527], ["Si", 0.125, 0.375, 0.2106], ["Si", 0.375, 0.125, 0.2106], ["Si", 0.125, 0.875, 0.2106], ["Si", 0.375, 0.625, 0.2106], ["Si", 0.625, 0.375, 0.2106], ["Si", 0.875, 0.125, 0.2106], ["Si", 0.625, 0.875, 0.2106], ["Si", 0.875, 0.625, 0.2106], ["Si", 0.0, 0.25, 0.1685], ["Si", 0.25, 0.0, 0.1685], ["Si", 0.0, 0.75, 0.1685], ["Si", 0.25, 0.5, 0.1685], ["Si", 0.5, 0.25, 0.1685], ["Si", 0.75, 0.0, 0.1685], ["Si", 0.5, 0.75, 0.1685], ["Si", 0.75, 0.5, 0.1685], ["Si", 0.125, 0.125, 0.1264], ["Si", 0.375, 0.375, 0.1264], ["Si", 0.125, 0.625, 0.1264], ["Si", 0.375, 0.875, 0.1264], ["Si", 0.625, 0.125, 0.1264], ["Si", 0.875, 0.375, 0.1264], ["Si", 0.625, 0.625, 0.1264], ["Si", 0.875, 0.875, 0.1264], ["Si", 0.0032, 0.9957, 0.0841], ["Si", 0.2532, 0.2452, 0.0855], ["Si", 0.9993, 0.4993, 0.085], ["Si", 0.2507, 0.7501, 0.0834], ["Si", 0.502, 0.9964, 0.0839], ["Si", 0.7521, 0.2467, 0.0832], ["Si", 0.5041, 0.4957, 0.0824], ["Si", 0.7523, 0.7478, 0.0851], ["Si", 0.1261, 0.3718, 0.0457], ["Si", 0.3714, 0.1155, 0.0423], ["Si", 0.1247, 0.8709, 0.0393], ["Si", 0.378, 0.6281, 0.0416], ["Si", 0.6293, 0.3657, 0.0386], ["Si", 0.8735, 0.1136, 0.0419], ["Si", 0.6319, 0.8746, 0.0428], ["Si", 0.8729, 0.6192, 0.0428], ["Si", 0.0222, 0.2251, 0.0062], ["Si", 0.2301, 0.0178, 0.9967], ["Si", 0.9726, 0.7629, 0.0007], ["Si", 0.271, 0.4728, 0.005], ["Si", 0.4726, 0.2557, 0.0003], ["Si", 0.7732, 0.9685, 0.9966], ["Si", 0.5318, 0.7321, 0.0008], ["Si", 0.7338, 0.5189, 0.9973], ["O", 0.2207, 0.7865, 0.7994], ["Sm", 0.2279, 0.1893, 0.6009], ["Sm", 0.4351, 0.6938, 0.6447], ["Sm", 0.4799, 0.003, 0.6677], ["Sm", 0.0096, 0.7705, 0.4623], ["O", 0.8711, 0.8689, 0.5928], ["O", 0.7632, 0.6313, 0.7441], ["O", 0.9255, 0.601, 0.8721], ["Sm", 0.9234, 0.6767, 0.5738], ["O", 0.0404, 0.6257, 0.7551], ["O", 0.2836, 0.3018, 0.4598], ["La", 0.7962, 0.9357, 0.6537], ["O", 0.5813, 0.374, 0.8965], ["O", 0.4088, 0.2316, 0.814], ["Sm", 0.6134, 0.7919, 0.5684], ["La", 0.4355, 0.4482, 0.5488], ["La", 0.568, 0.5637, 0.7483], ["O", 0.927, 0.5446, 0.6276], ["O", 0.1391, 0.7002, 0.6049], ["Sm", 0.1325, 0.8697, 0.6488], ["O", 0.8983, 0.452, 0.5428], ["O", 0.4792, 0.8036, 0.959], ["O", 0.1102, 0.1231, 0.838], ["N", 0.8709, 0.8608, 0.9788], ["N", 0.326, 0.8397, 0.6727], ["La", 0.0866, 0.3685, 0.5158], ["O", 0.4368, 0.6762, 0.5719], ["O", 0.0324, 0.6963, 0.9582], ["O", 0.8893, 0.0586, 0.7154], ["O", 0.0366, 0.7908, 0.5281], ["N", 0.4545, 0.2248, 0.5338], ["Sm", 0.7393, 0.2124, 0.7187], ["N", 0.5329, 0.054, 0.46], ["La", 0.4992, 0.3539, 0.6555], ["N", 0.4608, 0.0153, 0.7403], ["N", 0.4181, 0.5361, 0.6941], ["O", 0.3352, 0.3833, 0.6114], ["O", 0.606, 0.5444, 0.8233], ["Sm", 0.1734, 0.9238, 0.8504], ["O", 0.1004, 0.4547, 0.6856], ["La", 0.6352, 0.5898, 0.9098], ["O", 0.7146, 0.7808, 0.8808], ["Sm", 0.4953, 0.265, 0.4625], ["La", 0.0007, 0.4867, 0.9309], ["La", 0.6296, 0.1595, 0.5748], ["N", 0.0748, 0.0723, 0.6327], ["O", 0.7511, 0.9053, 0.7929], ["N", 0.6012, 0.8295, 0.6387], ["O", 0.565, 0.3311, 0.7383], ["Sm", 0.0614, 0.1638, 0.9105], ["O", 0.7077, 0.036, 0.957], ["O", 0.2549, 0.9354, 0.5669], ["Sm", 0.9168, 0.5663, 0.6991], ["Sm", 0.3793, 0.6821, 0.8383], ["O", 0.1861, 0.7286, 0.8808], ["O", 0.3575, 0.1822, 0.6684], ["O", 0.7985, 0.812, 0.4558], ["La", 0.5502, 0.9604, 0.8061], ["O", 0.9766, 0.8287, 0.8257], ["O", 0.4833, 0.7516, 0.781], ["O", 0.2253, 0.7503, 0.4698], ["O", 0.2515, 0.5135, 0.813], ["La", 0.3602, 0.0402, 0.5143], ["Sm", 0.2174, 0.294, 0.8235], ["La", 0.0734, 0.162, 0.6988], ["Sm", 0.3724, 0.3941, 0.9192], ["O", 0.9671, 0.281, 0.9629], ["O", 0.4124, 0.5937, 0.903], ["O", 0.1856, 0.3305, 0.8934], ["O", 0.9741, 0.9896, 0.4682], ["O", 0.2793, 0.9716, 0.9513], ["N", 0.5328, 0.4723, 0.4793], ["Sm", 0.1585, 0.4969, 0.62], ["Sm", 0.2404, 0.7319, 0.5446], ["O", 0.0273, 0.5611, 0.4634], ["O", 0.2039, 0.2901, 0.7521], ["O", 0.6339, 0.0868, 0.8637], ["O", 0.1584, 0.1628, 0.5351], ["O", 0.7562, 0.2032, 0.7916], ["Sm", 0.9111, 0.8014, 0.908], ["La", 0.2261, 0.5079, 0.7354], ["O", 0.0138, 0.97, 0.8962], ["O", 0.2157, 0.5135, 0.5442], ["N", 0.8729, 0.3941, 0.4416], ["N", 0.3759, 0.3709, 0.9887], ["La", 0.0094, 0.0078, 0.5531], ["N", 0.6519, 0.1338, 0.6538], ["Sm", 0.0807, 0.6401, 0.8246], ["O", 0.8183, 0.1113, 0.5448], ["La", 0.2717, 0.7305, 0.9446], ["O", 0.6542, 0.6307, 0.4363], ["O", 0.132, 0.1347, 0.434], ["O", 0.5035, 0.1957, 0.954], ["La", 0.6068, 0.3095, 0.828], ["O", 0.5722, 0.9719, 0.5408], ["La", 0.7298, 0.2578, 0.9377], ["Sm", 0.3964, 0.2107, 0.7419], ["O", 0.2147, 0.5202, 0.9598], ["O", 0.952, 0.788, 0.6832], ["O", 0.7127, 0.2352, 0.4668], ["La", 0.7298, 0.0179, 0.4838], ["O", 0.6203, 0.3817, 0.5938], ["N", 0.7934, 0.4731, 0.9506], ["O", 0.0723, 0.3305, 0.5934], ["O", 0.1249, 0.1262, 0.9848], ["La", 0.5156, 0.9903, 0.9209], ["La", 0.9651, 0.8676, 0.7492], ["La", 0.7694, 0.7018, 0.8163], ["O", 0.8363, 0.3634, 0.6862], ["La", 0.8465, 0.0678, 0.8368], ["O", 0.7466, 0.6646, 0.5379], ["La", 0.8579, 0.3579, 0.6106], ["Sm", 0.7529, 0.5, 0.4965], ["N", 0.6223, 0.6193, 0.9839], ["Sm", 0.3191, 0.8599, 0.7419], ["O", 0.4001, 0.8951, 0.8609], ["O", 0.8766, 0.2234, 0.8862], ["O", 0.3714, 0.8951, 0.4338], ["O", 0.1373, 0.9669, 0.7242]]}, "definitions": "The barrier for holes is the channel's valence edge less the insulator's, and that for electrons is the insulator's conduction edge less the channel's. By our own rule, the glass's valence edge passes over one filled level for every 20 anions, which in oxides usually puts it 0.2 to 0.7 eV under the highest, and with nitrogen can put it further. Its conduction edge passes over up to as many empty levels that are spread over fewer than ten atoms.", "run_times": ["r²SCAN and HSE06 on the channel's crystal in our DFT code (8 atoms): 26 s on 16 vCPUs (Intel Xeon).", "melt, quench and vibrations of the glass with PET-MAD, 6 runs (90 atoms): 851 to 1,238 s each on 4 vCPUs (AMD EPYC, Intel Xeon).", "r²SCAN relaxation of the glass in our DFT code, 6 runs (90 atoms): 146 to 1,116 s each on 16 vCPUs (AMD EPYC, Intel Xeon).", "levels of the glass in our DFT code, once with HSE06 and twice with dielectric-dependent PBE0, 6 runs (90 atoms): 323 to 559 s each on 16 vCPUs (AMD EPYC).", "melt and quench of the insulator on the channel with PET-MAD, 10 runs (207 atoms): 811 to 1,069 s each on 16 vCPUs (AMD EPYC, Intel Xeon).", "r²SCAN relaxation of the stack in our DFT code, 10 runs (207 atoms): 183 to 457 s each on 16 vCPUs (AMD EPYC, Intel Xeon)."]}